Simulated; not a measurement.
{"formula": "LaCo2Al3", "space_group": "Cmcm", "property": "electric field gradients and quadrupole couplings", "method": {"name": "r²SCAN", "program": "dft", "known_error": "In our tests on 74 crystals, none a known magnet or with a U, 83 quadrupole couplings lay typically 10% from the measured ones, but small ones can be far off, and in four salts with nearly degenerate d orbitals Fe's Mössbauer splittings were mostly 1.6 to 3 times too large."}, "notes": ["The gradients are for atoms at rest. Vzz is the tensor's principal value of largest size. A coupling is the size of eQVzz/h, for the isotope's tabulated quadrupole moment Q (Stone, IAEA, INDC(NDS)-0833, 2021). A site's number counts its element's sites in the structure's order.", "The gradients are those of the magnetic state, whose order, uneven filling of the orbitals or slight distortion can give a site a gradient or an asymmetry that the structure's symmetry forbids. Where it makes a site's atoms differ, the largest is given. An NQR line leaves out the hyperfine field of that order, which would split it.", "The remaining notes are on the crystal's structure and ground state.", "r²SCAN puts the magnetic metals Cr, Fe and Co too low in energy beside many of their compounds, so one that has been made can seem unstable, most of all where that element is among its competing phases.", "r²SCAN can give a metal moments that are too large, or that the real one lacks, and can choose the wrong order."], "caution": "Some of these results are doubtful; see the notes after them.", "structure": {"cell": {"a": 10.264, "b": 7.944, "c": 5}, "sites": [["La", "4c", 0, 0.1518, 0.25], ["Co", "8e", 0.2979, 0, 0], ["Al", "4c", 0, 0.5634, 0.25], ["Al", "8g", 0.1974, 0.7737, 0.25]], "relaxed_in": "r²SCAN", "starting_structure": "a calculated one from the Alexandria database"}, "values": {"sites": {"La": {"Vzz_1e21_V_per_m2": -14.6, "asymmetry": 0.24, "isotope": "139La", "quadrupole_coupling_size_MHz": 72.6, "highest_NQR_line_MHz": 15.5}, "Co": {"Vzz_1e21_V_per_m2": 1.75, "asymmetry": 0.76, "isotope": "59Co", "quadrupole_coupling_size_MHz": 17.8, "highest_NQR_line_MHz": 3.58}, "Al1": {"Vzz_1e21_V_per_m2": -2.81, "asymmetry": 0.71, "Vzz_axis": "along a", "isotope": "27Al", "quadrupole_coupling_size_MHz": 9.95, "highest_NQR_line_MHz": 2.76}, "Al2": {"Vzz_1e21_V_per_m2": -2.94, "asymmetry": 0.7, "Vzz_axis": "at 34° to its shortest bond (to Co)", "isotope": "27Al", "quadrupole_coupling_size_MHz": 10.4, "highest_NQR_line_MHz": 2.9}}}, "ground_state": {"method": "r²SCAN", "program": "dft", "energy_above_hull_meV_per_atom": 56, "magnetic_order": "antiferromagnetic"}, "notes_on_the_results": {"notes": ["By Löwdin's projections, Al1's p orbital along the axis of Vzz holds 0.90 electrons, and the two across it 0.75 each on average; Al2's p orbital along the axis of Vzz holds 0.91 electrons, and the two across it 0.74 each on average. These counts move charge from anions to cations, so they compare only between sites with like neighbours, and to about 0.03 electron. In our tests an imbalance of under 0.2 electron followed the gradient poorly.", "At La and Co, a coarser mesh of k-points may change the gradient by up to a quarter, or by 0.04 × 10²¹ V/m² where it is small."]}, "run_times": {"this_property": ["r²SCAN single point with electric field gradients, 2 runs (12 atoms, spin-polarised): 52 s (480 k-points) and 98 s (896 k-points) on 16 vCPUs (AMD EPYC).", "r²SCAN single point (12 atoms, 480 k-points, spin-polarised): 60 s on 16 vCPUs (AMD EPYC).", "Together these used 56 vCPU-minutes."]}}